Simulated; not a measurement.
{"material": "Pm-3m LaB₆(111) on Pm-3m TiRe(111)", "family": "joints between two conductors", "design": {"substrate": "TiRe", "film": "LaB6", "fit": 1}, "method": "One abrupt interface between two stoichiometric slabs in vacuum, at 0 K, with the film strained to the substrate. Indices are on the axes of each space group's standard setting. Each crystal was relaxed beforehand in r²SCAN+rVV10 in VASP. The learned potential PET-MAD ranked its faces and endings, and with D3 chose the arrangement, and but for magnetic metals and some other magnets set the film's thinning and inner displacements and each slab's far face, which DFT holds as they are. r²SCAN+rVV10 in our DFT code (PAW, 480 eV, dipole correction) relaxed up to 6 Å on each side of the interface, and the same atoms of each slab alone, for up to three pairs of endings. The values are those of the pair with the highest work of separation less the cost of its two cuts, which is the potential's less what the bare slabs gain in DFT.", "check_against_measurements": {"summary": "The works were compared with published values for 30 pairs. The 6 pairs of solid elements, whose values rest on estimated surface energies, were 0.27 J/m² off (root mean square), but the 24 of a metal on a carbide, nitride or boride, mostly measured as liquid drops and then raised by 28% (the median by which the solid metals' calculated surface energies exceed their liquids' measured surface tensions), were 1.3 J/m² too high on average, and their differences hardly beat predicting none (1.15 against 1.26 J/m²). The work functions of 41 faces, nearly all of elements, were 0.31 eV off, and 0.11 eV too low on average. Works between other compounds, and the distance, are unchecked. About a fifth of the library was added after this comparison: most of its magnets, ordered alloys and semimetals, every crystal of over 24 atoms, and those with Pr, Nd or a noble gas.", "properties": {"work of separation": {"bar": "missed, with an error in a change of 1.18 J/m², against a bar of 0.45 and 1.44 for predicting no change", "least_change_taken_as_resolved": "1.45 J/m²"}, "contact potential": {"bar": "missed, with an error in a change of 0.41 eV, against a bar of 0.30 and 0.82 for predicting no change", "least_change_taken_as_resolved": "0.45 eV"}}}, "warnings": ["Nothing tests how far the two crystals would react in time, or whether this interface could be grown. Other faces, endings or oxygen contents can give very different values."], "substrate": {"formula": "TiRe", "space_group": "Pm-3m", "lattice_lengths_A": [3.097, 3.097, 3.097], "face": "(111)", "cells_in_the_ending": 1, "outer_planes_before_relaxing": "Re, Ti at 0.9 Å, Re at 1.8 Å, Ti at 2.7 Å", "on_the_relaxed_bare_face": "each element's outermost atom lies at a depth of 0.0 Å for Re and 0.7 Å for Ti", "bare_work_function_eV": 4.45}, "film": {"formula": "LaB6", "space_group": "Pm-3m", "lattice_lengths_A": [4.148, 4.148, 4.148], "face": "(111)", "cells_in_the_ending": 1, "outer_planes_before_relaxing": "B₃, La at 0.5 Å, B₃ at 1.0 Å, B₃ at 2.4 Å", "on_the_relaxed_bare_face": "each element's outermost atom lies at a depth of 0.0 Å for B and 0.5 Å for La", "note": "The lattice lengths are the unstrained crystal's, and the bare levels the strained film's.", "bare_work_function_eV": 3.93}, "fit": "4 cells of LaB₆(111) on 7 of TiRe(111), with [01-1] along [2-31], in 116.3 Å² and 238 atoms; the film is strained by −1.2% and −1.2% in the plane and +1.1% along its normal", "values": {"work_of_separation_J_per_m2": 3.11, "shortest_distance_across_A": 2.13, "contact_potential_eV": -0.52}, "standard_errors": {}, "definitions": {"work_of_separation_J_per_m2": "The energy to part the interface into two relaxed slabs, with the film still strained.", "shortest_distance_across_A": "The shortest distance between an atom of the substrate and one of the film.", "contact_potential_eV": "The film's work function less the substrate's, on the bare faces that join."}, "search": ["the learned potential PET-MAD, with D3's dispersion, relaxed 32 placings of 2 pairs of endings, and has a work of separation of 3.55 J/m² for this one", "TiRe ends, before relaxing and in one cell of its face, in Re, Ti at 0.9 Å, Re at 1.8 Å, Ti at 2.7 Å", "LaB₆ ends, before relaxing and in one cell of its face, in B₃, La at 0.5 Å, B₃ at 1.0 Å, B₃ at 2.4 Å"], "other_endings": ["in the same DFT with TiRe ending in Ti, Re at 0.9 Å, Ti at 1.8 Å, Re at 2.7 Å, which ranks 0.43 J/m² behind: contact potential +0.15 eV and work of separation 2.72 J/m², with a bare work function of 3.78 eV for TiRe and B–Ti nearest across (its joined cell's furthest atom, of B, moved 0.52 Å)"], "bonding": "shortest distance across 2.13 Å (B–Re, the film's atom first); contacts within 1.17 times their covalent radii and 0.7 Å of both atoms' shortest: B–Re 20.6 per nm² at 2.13–2.55 Å, B–Ti 10.3 per nm² at 2.39–2.85 Å, La–Re 2.6 per nm² at 2.84–2.88 Å, La–Ti 0.9 per nm² at 3.02 Å", "structure": {"cell_A": [[-2.19, 11.379, 0.0], [-8.759, -7.586, 0.0], [0.0, 0.0, 38.4]], "symbols": "Ti Re Ti Re Ti Re Ti Re Ti Re Ti Re Ti Re Ti Re Ti Re Ti Re Ti Re Ti Re Ti Re Ti Re Ti Re Ti Re Ti Re Ti Re Ti Re Ti Re Ti Re Ti Re Ti Re Ti Re Ti Re Ti Re Ti Re Ti Re Ti Re Ti Re Ti Re Ti Re Ti Re Ti Re Ti Re Ti Re Ti Re Ti Re Ti Re Ti Re Ti Re Ti Re Ti Re Ti Re Ti Re Ti Re Ti Re Ti Re Ti Re B B B La B B B B B B La B B B B B B La B B B B B B La B B B B B B La B B B B B B La B B B B B B La B B B B B B La B B B B B B La B B B B B B La B B B B B B La B B B B B B La B B B B B B La B B B B B B La B B B B B B La B B B B B B La B B B B B B La B B B B B B La B B B B B B La B B B B B B La B B B", "substrate_atoms": 98, "positions_from_the_learned_potential_A": [[-6.57, -1.27, 7.55], [-4.38, -2.53, 8.43], [-6.57, -3.79, 9.23], [-6.57, -1.26, 10.09], [-4.38, -2.53, 11.03], [-6.57, -3.79, 11.91], [-6.57, -1.26, 12.79], [-4.38, -2.53, 13.68], [-6.55, -3.79, 14.58], [-6.52, -1.27, 15.51], [-4.32, -2.58, 16.37], [-6.57, -3.78, 17.37], [-6.31, -1.36, 18.2], [-4.08, -2.73, 19.13], [-8.76, 2.52, 7.55], [-6.57, 1.26, 8.43], [-8.76, 0.0, 9.23], [-8.76, 2.53, 10.09], [-6.57, 1.27, 11.03], [-8.76, 0.0, 11.91], [-8.76, 2.53, 12.79], [-6.57, 1.26, 13.68], [-8.75, 0.0, 14.6], [-8.77, 2.56, 15.5], [-6.56, 1.3, 16.28], [-8.73, -0.01, 17.49], [-8.75, 2.83, 18.24], [-6.84, 1.19, 18.74], [-4.38, 2.52, 7.55], [-2.19, 1.26, 8.43], [-4.38, 0.0, 9.23], [-4.38, 2.53, 10.09], [-2.19, 1.27, 11.03], [-4.38, 0.0, 11.91], [-4.38, 2.53, 12.79], [-2.19, 1.26, 13.68], [-4.38, -0.01, 14.57], [-4.4, 2.54, 15.47], [-2.17, 1.3, 16.17], [-4.28, -0.0, 17.34], [-4.45, 2.48, 18.17], [-2.31, 1.04, 18.63], [-6.57, 6.32, 7.55], [-4.38, 5.05, 8.43], [-6.57, 3.79, 9.23], [-6.57, 6.32, 10.09], [-4.38, 5.06, 11.03], [-6.57, 3.79, 11.91], [-6.57, 6.32, 12.79], [-4.38, 5.06, 13.68], [-6.59, 3.81, 14.58], [-6.58, 6.31, 15.52], [-4.41, 5.02, 16.39], [-6.58, 3.8, 17.35], [-6.59, 6.28, 18.17], [-4.59, 4.75, 19.22], [-8.76, -5.06, 7.55], [-8.76, 5.05, 8.43], [-10.95, 3.79, 9.23], [-8.76, -5.06, 10.09], [-8.76, 5.06, 11.03], [-8.76, -7.59, 11.91], [-8.76, -5.06, 12.79], [-8.76, 5.06, 13.68], [-10.94, 3.79, 14.57], [-8.74, -5.05, 15.48], [-8.8, 5.11, 16.39], [-0.03, 0.04, 17.32], [-8.91, -5.0, 18.21], [-8.95, 5.52, 19.21], [-2.19, 6.32, 7.55], [-8.76, -2.53, 8.43], [-2.19, 3.79, 9.23], [-2.19, 6.32, 10.09], [-8.76, -2.53, 11.03], [-2.19, 3.79, 11.91], [-2.19, 6.32, 12.79], [-8.76, -2.53, 13.68], [-2.2, 3.82, 14.57], [-2.21, 6.31, 15.5], [-8.75, -2.57, 16.27], [-2.24, 3.78, 17.3], [-2.37, 6.19, 18.23], [-8.62, -2.24, 18.72], [-2.19, -1.27, 7.55], [-2.19, 8.85, 8.43], [-4.38, 7.59, 9.23], [-2.19, -1.26, 10.09], [-2.19, 8.85, 11.03], [-4.38, 7.59, 11.91], [-2.19, -1.26, 12.79], [-2.19, 8.85, 13.68], [-4.38, 7.56, 14.58], [-2.19, -1.29, 15.48], [-2.19, 8.84, 16.26], [-4.36, 7.51, 17.37], [-2.04, -1.45, 18.17], [-1.91, 8.68, 18.72], [-3.05, 10.07, 30.84], [-4.82, 0.06, 30.85], [-6.21, 7.33, 30.85], [-6.52, -2.4, 30.43], [-2.26, -1.58, 30.09], [-3.88, -1.02, 30.09], [-3.56, -2.7, 30.09], [-4.21, -1.95, 28.61], [-4.77, 8.86, 28.61], [-2.91, -0.83, 28.61], [-6.51, 6.45, 28.07], [-5.53, -2.21, 27.62], [-7.18, -1.64, 27.62], [-6.85, -3.35, 27.62], [-7.51, -2.6, 26.17], [-5.85, -3.16, 26.17], [-6.19, -1.44, 26.17], [-3.23, -1.77, 25.68], [-8.82, -2.86, 25.15], [-4.98, -4.16, 25.2], [-5.74, -0.18, 25.19], [-3.11, 10.04, 23.72], [-4.74, -0.03, 23.77], [-6.17, 7.38, 23.78], [-6.53, -2.39, 23.17], [-2.22, -1.68, 22.72], [-3.86, -1.08, 22.81], [-3.53, -2.78, 22.75], [-4.28, -1.98, 21.36], [-4.83, 8.85, 21.12], [-2.89, -0.82, 21.41], [-6.49, 6.43, 21.17], [-5.64, -2.07, 20.39], [-7.24, -1.69, 20.34], [-6.63, -3.45, 19.72], [-6.33, 0.59, 30.84], [-10.29, 1.96, 30.85], [-9.5, -2.16, 30.85], [-3.24, 7.08, 30.43], [-7.74, 0.32, 30.09], [-9.35, 0.87, 30.09], [-9.03, -0.8, 30.09], [-9.69, -0.06, 28.61], [-8.06, -0.62, 28.61], [-8.38, 1.07, 28.61], [-1.04, 4.55, 28.07], [-2.24, 7.27, 27.62], [-3.9, 7.84, 27.62], [-3.56, 6.13, 27.62], [-4.22, 6.88, 26.17], [-2.56, 6.32, 26.17], [-2.91, 8.04, 26.17], [-8.71, 0.13, 25.68], [-5.53, 6.63, 25.2], [-1.71, 5.29, 25.18], [-2.46, 9.31, 25.17], [-6.4, 0.53, 23.76], [-10.21, 1.94, 23.75], [-9.52, -2.07, 23.76], [-3.22, 7.1, 23.17], [-7.72, 0.27, 22.79], [-9.35, 0.91, 22.78], [-9.09, -0.8, 22.8], [-9.73, 0.03, 21.34], [-8.14, -0.71, 21.37], [-8.29, 1.02, 21.35], [-1.25, 4.54, 21.0], [-2.29, 7.32, 20.35], [-3.94, 7.97, 19.83], [-3.49, 6.21, 20.34], [-1.95, 4.38, 30.84], [-5.91, 5.75, 30.85], [-5.12, 1.64, 30.85], [-7.62, 3.28, 30.43], [-3.36, 4.11, 30.09], [-4.97, 4.67, 30.09], [-4.65, 2.99, 30.09], [-5.31, 3.73, 28.61], [-3.68, 3.17, 28.61], [-4.0, 4.86, 28.61], [-5.42, 0.76, 28.07], [-6.62, 3.48, 27.62], [-8.28, 4.05, 27.62], [-7.94, 2.34, 27.62], [-8.6, 3.09, 26.17], [-6.94, 2.53, 26.17], [-7.29, 4.25, 26.17], [-4.33, 3.92, 25.68], [-9.91, 2.87, 25.17], [-6.07, 1.53, 25.16], [-6.86, 5.5, 25.21], [-2.08, 4.34, 23.74], [-5.88, 5.66, 23.8], [-5.11, 1.7, 23.69], [-7.62, 3.24, 23.15], [-3.42, 4.11, 22.73], [-5.07, 4.67, 22.75], [-4.74, 2.98, 22.63], [-5.4, 3.82, 21.15], [-3.75, 3.26, 21.18], [-4.03, 5.03, 21.4], [-5.24, 0.65, 21.0], [-6.52, 3.4, 19.75], [-8.3, 3.84, 20.34], [-7.83, 2.28, 20.35], [-7.43, 6.28, 30.84], [-9.2, -3.73, 30.85], [-10.59, 3.53, 30.85], [-2.14, 1.39, 30.43], [-6.64, -5.37, 30.09], [-8.26, -4.82, 30.09], [-7.94, -6.49, 30.09], [-8.59, -5.75, 28.61], [-9.15, 5.07, 28.61], [-7.29, -4.62, 28.61], [-2.13, 10.24, 28.07], [-1.15, 1.59, 27.62], [-2.8, 2.15, 27.62], [-2.47, 0.44, 27.62], [-3.13, 1.2, 26.17], [-1.47, 0.63, 26.17], [-1.81, 2.35, 26.17], [-7.61, -5.56, 25.68], [-4.42, 0.97, 25.16], [-0.62, -0.36, 25.16], [-1.36, 3.58, 25.15], [-7.52, 6.28, 23.79], [-9.14, -3.76, 23.67], [-10.58, 3.67, 23.73], [-2.13, 1.41, 23.18], [-6.58, -5.32, 22.73], [-8.2, -4.72, 22.59], [-7.92, -6.43, 22.7], [-8.49, -5.69, 21.13], [-9.0, 4.95, 21.39], [-7.09, -4.61, 21.11], [-2.17, 10.45, 20.96], [-1.2, 1.67, 20.42], [-2.8, 2.17, 20.41], [-2.41, 0.49, 20.61]], "relaxed_positions_A": [[-6.57, -1.27, 7.55], [-4.38, -2.53, 8.43], [-6.57, -3.79, 9.23], [-6.57, -1.26, 10.09], [-4.38, -2.53, 11.03], [-6.57, -3.79, 11.91], [-6.57, -1.26, 12.79], [-4.38, -2.53, 13.68], [-6.55, -3.78, 14.58], [-6.54, -1.27, 15.51], [-4.32, -2.55, 16.4], [-6.57, -3.78, 17.4], [-6.32, -1.36, 18.27], [-3.96, -2.61, 19.19], [-8.76, 2.52, 7.55], [-6.57, 1.26, 8.43], [-8.76, 0.0, 9.23], [-8.76, 2.53, 10.09], [-6.57, 1.27, 11.03], [-8.76, 0.0, 11.91], [-8.76, 2.53, 12.79], [-6.57, 1.26, 13.68], [-8.76, -0.0, 14.59], [-8.78, 2.56, 15.5], [-6.58, 1.28, 16.27], [-8.76, 0.0, 17.45], [-8.81, 2.8, 18.26], [-6.9, 1.18, 18.74], [-4.38, 2.52, 7.55], [-2.19, 1.26, 8.43], [-4.38, 0.0, 9.23], [-4.38, 2.53, 10.09], [-2.19, 1.27, 11.03], [-4.38, 0.0, 11.91], [-4.38, 2.53, 12.79], [-2.19, 1.26, 13.68], [-4.39, -0.02, 14.59], [-4.41, 2.54, 15.49], [-2.19, 1.27, 16.18], [-4.28, 0.01, 17.39], [-4.53, 2.46, 18.2], [-2.23, 1.23, 18.66], [-6.57, 6.32, 7.55], [-4.38, 5.05, 8.43], [-6.57, 3.79, 9.23], [-6.57, 6.32, 10.09], [-4.38, 5.06, 11.03], [-6.57, 3.79, 11.91], [-6.57, 6.32, 12.79], [-4.38, 5.06, 13.68], [-6.59, 3.81, 14.58], [-6.58, 6.32, 15.54], [-4.43, 5.01, 16.4], [-6.6, 3.79, 17.38], [-6.58, 6.32, 18.17], [-4.67, 4.74, 19.2], [-8.76, -5.06, 7.55], [-8.76, 5.05, 8.43], [-10.95, 3.79, 9.23], [-8.76, -5.06, 10.09], [-8.76, 5.06, 11.03], [-8.76, -7.59, 11.91], [-8.76, -5.06, 12.79], [-8.76, 5.06, 13.68], [-10.93, 3.79, 14.58], [-8.74, -5.03, 15.5], [-8.79, 5.12, 16.41], [-0.06, 0.08, 17.37], [-8.81, -4.91, 18.21], [-8.93, 5.49, 19.21], [-2.19, 6.32, 7.55], [-8.76, -2.53, 8.43], [-2.19, 3.79, 9.23], [-2.19, 6.32, 10.09], [-8.76, -2.53, 11.03], [-2.19, 3.79, 11.91], [-2.19, 6.32, 12.79], [-8.76, -2.53, 13.68], [-2.2, 3.81, 14.58], [-2.2, 6.3, 15.5], [-8.76, -2.54, 16.28], [-2.25, 3.71, 17.37], [-2.4, 6.15, 18.25], [-8.68, -2.2, 18.73], [-2.19, -1.27, 7.55], [-2.19, 8.85, 8.43], [-4.38, 7.59, 9.23], [-2.19, -1.26, 10.09], [-2.19, 8.85, 11.03], [-4.38, 7.59, 11.91], [-2.19, -1.26, 12.79], [-2.19, 8.85, 13.68], [-4.38, 7.56, 14.58], [-2.18, -1.29, 15.49], [-2.2, 8.85, 16.27], [-4.37, 7.57, 17.39], [-2.04, -1.35, 18.2], [-1.95, 8.62, 18.73], [-3.1, 9.96, 30.92], [-4.87, -0.04, 30.93], [-6.27, 7.22, 30.93], [-6.57, -2.51, 30.51], [-2.32, -1.68, 30.17], [-3.93, -1.13, 30.17], [-3.61, -2.8, 30.17], [-4.27, -2.06, 28.69], [-4.83, 8.75, 28.69], [-2.96, -0.93, 28.69], [-6.57, 6.35, 28.15], [-5.58, -2.31, 27.7], [-7.23, -1.74, 27.7], [-6.9, -3.46, 27.7], [-7.56, -2.7, 26.25], [-5.9, -3.26, 26.25], [-6.25, -1.55, 26.25], [-3.29, -1.87, 25.76], [-8.87, -2.96, 25.25], [-5.03, -4.27, 25.28], [-5.79, -0.3, 25.27], [-3.17, 9.94, 23.79], [-4.79, -0.13, 23.83], [-6.23, 7.29, 23.86], [-6.58, -2.5, 23.29], [-2.28, -1.76, 22.78], [-3.93, -1.17, 22.84], [-3.58, -2.89, 22.82], [-4.37, -2.14, 21.42], [-4.87, 8.67, 21.23], [-2.97, -0.97, 21.39], [-6.57, 6.35, 21.19], [-5.7, -2.28, 20.39], [-7.31, -1.83, 20.39], [-7.03, -3.56, 19.87], [-6.39, 0.48, 30.92], [-10.34, 1.85, 30.93], [-9.55, -2.26, 30.93], [-3.29, 6.97, 30.51], [-7.79, 0.21, 30.17], [-9.41, 0.77, 30.17], [-9.08, -0.91, 30.17], [-9.74, -0.16, 28.69], [-8.11, -0.73, 28.69], [-8.44, 0.97, 28.69], [-1.09, 4.45, 28.15], [-2.3, 7.17, 27.7], [-3.95, 7.74, 27.7], [-3.62, 6.03, 27.7], [-4.28, 6.78, 26.25], [-2.62, 6.22, 26.25], [-2.96, 7.93, 26.25], [-8.76, 0.02, 25.76], [-5.58, 6.53, 25.28], [-1.76, 5.2, 25.27], [-2.52, 9.19, 25.26], [-6.46, 0.43, 23.84], [-10.27, 1.81, 23.84], [-9.56, -2.17, 23.84], [-3.28, 6.98, 23.29], [-7.77, 0.18, 22.87], [-9.39, 0.8, 22.87], [-9.12, -0.91, 22.87], [-9.77, -0.09, 21.42], [-8.16, -0.8, 21.42], [-8.35, 0.95, 21.42], [-1.26, 4.39, 21.04], [-2.33, 7.26, 20.39], [-3.96, 7.89, 19.88], [-3.53, 6.1, 20.38], [-2.01, 4.27, 30.92], [-5.97, 5.65, 30.93], [-5.17, 1.53, 30.93], [-7.67, 3.18, 30.51], [-3.41, 4.01, 30.17], [-5.03, 4.56, 30.17], [-4.7, 2.89, 30.17], [-5.36, 3.63, 28.69], [-3.73, 3.07, 28.69], [-4.06, 4.76, 28.69], [-5.47, 0.66, 28.15], [-6.68, 3.38, 27.7], [-8.33, 3.95, 27.7], [-8.0, 2.23, 27.7], [-8.66, 2.99, 26.25], [-7.0, 2.43, 26.25], [-7.34, 4.14, 26.25], [-4.38, 3.82, 25.76], [-9.96, 2.75, 25.27], [-6.13, 1.42, 25.25], [-6.91, 5.4, 25.29], [-2.12, 4.25, 23.83], [-5.93, 5.57, 23.86], [-5.16, 1.6, 23.79], [-7.67, 3.17, 23.3], [-3.45, 4.02, 22.84], [-5.12, 4.58, 22.82], [-4.78, 2.88, 22.77], [-5.41, 3.71, 21.23], [-3.75, 3.09, 21.38], [-4.07, 4.89, 21.42], [-5.33, 0.55, 21.04], [-6.53, 3.3, 19.86], [-8.31, 3.82, 20.38], [-7.89, 2.2, 20.39], [-7.48, 6.17, 30.92], [-9.25, -3.84, 30.93], [-10.64, 3.43, 30.93], [-2.19, 1.28, 30.51], [-6.7, -5.48, 30.17], [-8.31, -4.92, 30.17], [-7.99, -6.6, 30.17], [-8.65, -5.85, 28.69], [-9.21, 4.96, 28.69], [-7.34, -4.72, 28.69], [-2.19, 10.14, 28.15], [-1.2, 1.48, 27.7], [-2.85, 2.05, 27.7], [-2.52, 0.34, 27.7], [-3.18, 1.09, 26.25], [-1.52, 0.53, 26.25], [-1.87, 2.25, 26.25], [-7.67, -5.66, 25.76], [-4.47, 0.85, 25.25], [-0.67, -0.47, 25.25], [-1.43, 3.48, 25.25], [-7.57, 6.17, 23.86], [-9.2, -3.89, 23.79], [-10.61, 3.54, 23.83], [-2.19, 1.29, 23.3], [-6.64, -5.42, 22.82], [-8.28, -4.85, 22.77], [-7.96, -6.57, 22.83], [-8.6, -5.85, 21.37], [-9.08, 4.89, 21.43], [-7.24, -4.73, 21.23], [-2.17, 10.31, 21.04], [-1.24, 1.51, 20.59], [-2.85, 2.01, 20.59], [-2.47, 0.36, 20.61]], "largest_force_eV_per_A": 0.087}, "run_times": ["structure search with the learned potential PET-MAD and D3 (238 atoms): 410 s on 16 vCPUs (Intel Xeon).", "r²SCAN+rVV10 relaxation of a slab in our DFT code, 5 runs (98 to 238 atoms): 165 to 2,461 s each on 16 vCPUs (AMD EPYC, Intel Xeon).", "r²SCAN+rVV10 single point of a slab in our DFT code, 2 runs (238 atoms): 279 to 479 s each on 60 vCPUs (AMD EPYC, Intel Xeon).", "r²SCAN+rVV10 single point of a slab in our DFT code, 3 runs (98 to 140 atoms): 99 to 241 s each on 16 vCPUs (AMD EPYC, Intel Xeon)."]}